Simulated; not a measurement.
{"material": "amorphous Al₆₀Ti₂₀Sr₁₃Hf₇ oxide", "family": "amorphous high-κ oxides", "design": {"base": "Al", "second": "Sr", "second_percent": 13, "third": "Hf", "third_percent": 7, "fourth": "Ti", "fourth_percent": 20, "nitrogen": 0}, "nominal_atomic_percent": {"Al": 23.35, "Hf": 2.72, "O": 61.09, "Sr": 5.06, "Ti": 7.78}, "method": "One cell of this glass, which learned potentials quenched from the melt and DFT then relaxed. One cell's values scatter about the glass's. Springs kept the hot anions from pairing. So fast a quench leaves more disorder than a real glass has, and the composition may really crystallise or unmix. VASP then calculated the cells in r²SCAN+rVV10 at one k-point, without spin. A cell counts as relaxed if no force is over 0.15 eV/Å. A learned potential proposes how the ions follow a strain or a field, and directions in which it slides are pinned. That can leave one cell's modulus a fifth too high. The moduli are Voigt's averages, an upper bound. Neighbours are counted within 1.32 times the cation's usual distance to its three nearest anions, and their means are over the cations. The mean bond length averages each kind of bond's median. The formation energy is from the elements' crystals and molecules, whose runs had their own cutoff and k-meshes, with no correction. The electrons' responses are plain r²SCAN's. The spectrum is of independent electrons on a finer mesh, with the empty bands raised by HSE06's shift. Tauc's line is fitted where α is 30,000 to 200,000 per cm, and no gap is given where it ends well below the cells' lowest transitions. The index is at 633 nm, from ε∞ in a finite field, with that spectrum's dispersion.", "check_against_measurements": {"summary": "Against measurements on dense films and bulk glasses of oxides and oxynitrides, this method's mean error, and its root-mean-square error in a change, were: density 1% low and 5% (45 cases); Young's modulus 18% low and 21% (29 cases); index 1% high and 3% (34 cases); dielectric constant κ 3% low and 37% (76 cases); Tauc gap 13% low and 23% (31 cases, and 1 with no value). Over amorphous materials of all sorts, they were 1% high and 2% for 50 bond lengths, and 1% high and 13% for 53 coordination numbers. No formation energy or thermal conductivity was compared.", "properties": {"density": {"bar": "met", "least_change_taken_as_resolved": "12%"}, "Young's modulus": {"bar": "missed, with an error in a change of 21% (23% among films), against a bar of 11% and 64% for predicting no change", "least_change_taken_as_resolved": "26%"}, "refractive index": {"bar": "missed, with an error in a change of 4.1% among films, against a bar of 3.5% and 19% for predicting no change", "least_change_taken_as_resolved": "7%"}, "dielectric constant κ": {"bar": "missed, with an error in a change of 37% (45% among films), against a bar of 15% and 90% for predicting no change", "least_change_taken_as_resolved": "57%"}, "Tauc gap": {"bar": "missed, with an error in a change of 23%, against a bar of 9% and 39% for predicting no change", "least_change_taken_as_resolved": "26%"}, "mean bond length": {"bar": "missed, with an error in a change of 2.7% among films, against a bar of 2% and 22% for predicting no change", "least_change_taken_as_resolved": "4%"}, "mean coordination number": {"bar": "missed, with an error in a change of 13% (15% among films), against a bar of 10% and 69% for predicting no change", "least_change_taken_as_resolved": "17%"}}}, "atoms_in_the_cell": {"Al": 24, "Hf": 3, "O": 63, "Sr": 5, "Ti": 8}, "density_g_per_cm3": 4.143, "youngs_modulus_gpa": 136.046, "mean_coordination": 5.45, "mean_bond_length_angstrom": 2.022, "formation_energy_ev_per_atom": -3.306, "bulk_modulus_gpa": 112.134, "shear_modulus_gpa": 52.415, "failures": [], "structure_from_the_learned_potential": {"cubic_cell_side_angstrom": 10.645, "positions_angstrom": {"Al": [[2.223, 8.0, 6.247], [9.178, 8.869, 5.29], [7.316, 7.569, 10.634], [7.53, 2.294, 4.282], [8.449, 3.802, 6.846], [4.248, 6.959, 9.434], [1.453, 1.921, 1.996], [0.337, 4.475, 1.085], [9.643, 5.949, 5.055], [7.507, 7.441, 2.899], [0.332, 3.727, 8.177], [8.606, 4.838, 2.496], [9.079, 5.182, 9.687], [5.025, 5.945, 1.488], [3.612, 3.791, 0.374], [7.147, 0.039, 10.247], [2.99, 9.335, 8.917], [10.22, 7.112, 0.978], [1.513, 10.038, 4.239], [1.09, 6.738, 8.624], [4.789, 6.491, 6.171], [4.962, 9.009, 0.758], [5.87, 4.418, 3.445], [1.887, 4.865, 6.3]], "Hf": [[5.074, 3.402, 6.093], [9.28, 2.02, 9.916], [7.524, 0.787, 7.326]], "O": [[7.621, 6.306, 9.459], [6.574, 5.89, 2.488], [10.46, 3.949, 10.046], [5.857, 10.452, 0.791], [9.131, 5.402, 0.89], [6.229, 0.909, 8.891], [5.654, 7.329, 0.52], [3.959, 6.739, 2.684], [3.41, 9.077, 1.695], [7.47, 3.602, 3.041], [2.849, 2.93, 9.562], [5.049, 7.925, 5.16], [8.734, 0.284, 8.996], [1.596, 9.938, 9.947], [0.702, 5.402, 5.001], [1.25, 0.159, 2.695], [4.957, 2.594, 0.073], [8.413, 7.833, 1.356], [3.335, 0.547, 8.917], [4.438, 1.544, 6.786], [9.521, 4.824, 7.911], [4.27, 5.428, 10.496], [8.977, 4.324, 5.248], [8.703, 10.041, 6.51], [2.707, 1.071, 0.996], [7.351, 9.008, 9.748], [3.231, 3.894, 5.774], [6.955, 4.729, 7.098], [5.423, 5.236, 5.038], [4.477, 10.319, 4.135], [8.865, 6.315, 3.485], [1.485, 5.102, 8.033], [2.986, 6.422, 6.163], [2.266, 0.401, 5.46], [7.956, 8.791, 4.034], [5.887, 8.585, 2.787], [0.314, 8.719, 1.379], [0.824, 7.909, 7.297], [10.325, 6.801, 9.756], [2.376, 8.504, 4.496], [7.091, 0.671, 3.637], [4.589, 4.27, 2.111], [1.984, 3.617, 1.281], [7.746, 3.783, 9.636], [2.567, 7.448, 9.188], [8.112, 1.176, 0.626], [0.543, 1.931, 8.743], [5.134, 6.396, 7.977], [1.422, 2.595, 3.66], [0.633, 3.257, 6.384], [9.175, 7.305, 6.001], [10.543, 9.685, 4.676], [0.216, 1.547, 0.671], [6.087, 10.288, 6.141], [5.533, 2.792, 4.219], [0.903, 6.073, 1.508], [8.927, 2.321, 7.715], [4.448, 8.779, 9.71], [7.182, 2.396, 6.052], [5.099, 3.558, 8.232], [9.379, 1.877, 4.432], [3.261, 9.214, 7.116], [10.171, 3.944, 2.661]], "Sr": [[9.303, 10.576, 2.404], [0.156, 0.816, 6.642], [4.998, 1.448, 2.215], [2.385, 5.074, 3.285], [9.041, 8.282, 8.226]], "Ti": [[3.981, 0.012, 6.02], [6.427, 4.824, 8.759], [1.91, 1.384, 9.898], [10.59, 3.244, 4.504], [4.143, 8.266, 3.581], [6.351, 9.853, 4.386], [1.776, 9.751, 1.152], [4.638, 1.951, 9.063]]}}, "structure_relaxed_by_dft": {"cubic_cell_side_angstrom": 10.648, "positions_angstrom": {"Al": [[2.233, 7.999, 6.25], [9.165, 8.871, 5.288], [7.31, 7.566, 10.616], [7.538, 2.293, 4.294], [8.459, 3.801, 6.852], [4.262, 6.969, 9.471], [1.448, 1.91, 1.998], [0.334, 4.48, 1.089], [9.637, 5.965, 5.076], [7.508, 7.441, 2.893], [0.348, 3.732, 8.191], [8.604, 4.848, 2.502], [9.09, 5.192, 9.682], [5.027, 5.926, 1.49], [3.593, 3.785, 0.376], [7.135, 0.044, 10.239], [3.005, 9.336, 8.923], [10.213, 7.11, 0.973], [1.504, 10.018, 4.224], [1.105, 6.742, 8.634], [4.795, 6.487, 6.185], [4.971, 9.004, 0.788], [5.876, 4.414, 3.459], [1.882, 4.861, 6.301]], "Hf": [[5.058, 3.389, 6.089], [9.272, 2.039, 9.913], [7.521, 0.791, 7.328]], "O": [[7.629, 6.301, 9.453], [6.582, 5.882, 2.49], [10.468, 3.949, 10.056], [5.857, 10.459, 0.794], [9.139, 5.396, 0.891], [6.22, 0.918, 8.893], [5.646, 7.305, 0.501], [3.97, 6.737, 2.682], [3.399, 9.075, 1.7], [7.482, 3.605, 3.061], [2.852, 2.922, 9.556], [5.054, 7.925, 5.169], [8.726, 0.286, 8.989], [1.598, 9.945, 9.94], [0.696, 5.421, 5.011], [1.254, 0.148, 2.685], [4.96, 2.614, 0.076], [8.407, 7.817, 1.343], [3.337, 0.546, 8.919], [4.421, 1.535, 6.771], [9.534, 4.81, 7.921], [4.229, 5.426, 10.522], [8.989, 4.332, 5.26], [8.713, 10.066, 6.489], [2.71, 1.079, 0.989], [7.345, 9.013, 9.748], [3.222, 3.897, 5.752], [6.979, 4.745, 7.11], [5.443, 5.229, 5.06], [4.479, 10.305, 4.121], [8.87, 6.323, 3.494], [1.499, 5.109, 8.039], [2.993, 6.42, 6.158], [2.267, 0.376, 5.439], [7.935, 8.787, 4.035], [5.882, 8.581, 2.759], [0.292, 8.726, 1.363], [0.839, 7.914, 7.304], [10.332, 6.797, 9.755], [2.377, 8.494, 4.497], [7.104, 0.676, 3.633], [4.59, 4.263, 2.128], [1.976, 3.614, 1.288], [7.76, 3.784, 9.64], [2.575, 7.453, 9.207], [8.115, 1.174, 0.612], [0.545, 1.939, 8.742], [5.117, 6.379, 7.995], [1.413, 2.584, 3.66], [0.644, 3.276, 6.389], [9.153, 7.318, 6.023], [10.537, 9.663, 4.653], [0.22, 1.538, 0.663], [6.087, 10.308, 6.128], [5.541, 2.778, 4.224], [0.902, 6.083, 1.508], [8.925, 2.316, 7.72], [4.453, 8.792, 9.736], [7.185, 2.407, 6.062], [5.121, 3.547, 8.216], [9.381, 1.886, 4.444], [3.265, 9.21, 7.122], [10.174, 3.954, 2.662]], "Sr": [[9.293, 10.582, 2.392], [0.169, 0.834, 6.629], [5.009, 1.462, 2.209], [2.375, 5.097, 3.285], [9.109, 8.373, 8.258]], "Ti": [[3.982, 10.645, 6.011], [6.434, 4.827, 8.756], [1.901, 1.369, 9.9], [10.592, 3.255, 4.501], [4.15, 8.255, 3.59], [6.348, 9.867, 4.376], [1.767, 9.74, 1.145], [4.627, 1.959, 9.073]]}}, "run_times": ["melt and quench on the learned potential PET-MAD-S 1.6 (with VASP's single points, to correct its pressure), 6 runs (100 to 105 atoms): 5,752 to 9,079 s each on 4 vCPUs (AMD EPYC).", "r²SCAN+rVV10 relaxation in VASP, 6 runs (100 to 105 atoms): 389 to 7,884 s each on 16 vCPUs (AMD EPYC, Intel Xeon).", "r²SCAN response to a field in VASP, 4 runs (100 to 103 atoms): 958 to 1,653 s each on 16 vCPUs (AMD EPYC, Intel Xeon).", "r²SCAN+rVV10 force constants in VASP, 4 runs (100 to 103 atoms): 720 to 1,220 s each on 16 vCPUs (AMD EPYC, Intel Xeon).", "r²SCAN+rVV10 elastic constants in VASP, 5 runs (100 to 105 atoms): 732 to 1,157 s each on 16 vCPUs (AMD EPYC, Intel Xeon).", "HSE06 levels in VASP, 4 runs (100 to 103 atoms): 178 to 269 s each on 16 vCPUs (AMD EPYC, Intel Xeon).", "r²SCAN optical spectrum in VASP, 4 runs (100 to 103 atoms): 573 to 994 s each on 16 vCPUs (AMD EPYC).", "r²SCAN+rVV10 elastic constants in VASP, with no result: 1,267 s on 16 vCPUs (AMD EPYC)."]}